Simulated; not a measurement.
{"formula": "LiBeB14", "space_group": "Imma", "property": "lattice thermal conductivity", "of": {"temperature_K": 300}, "method": {"name": "harmonic phonons by finite displacements in r²SCAN", "program": "Our DFT code for the forces and phonopy 4.13 for the interpolation, with our own scripts for the force constants and sums", "known_error": "In our tests of r²SCAN, 11 of 136 crystals with a measured structure had an imaginary mode, and in 7 crystals whose lowest mode was at 20i to 73i cm⁻¹, VASP's lay within 9 cm⁻¹ of it."}, "notes": ["The electrons are smeared by 0.15 eV, which weakens any anomaly that comes from the Fermi surface.", "In a metal an imaginary mode can depend on the functional: in our test on a compound without moments, one of about 70i cm⁻¹ in r²SCAN was a real 75 in PBEsol.", "The k-points can move a metal's low modes far: in our tests a denser mesh raised one by half in one metal, and made a large imaginary one real in another."], "caution": "Some of these results are doubtful; see the notes after them.", "values": {"conductivity_W_per_m_K": null}, "structure": {"cell": {"a": 5.722, "b": 10.193, "c": 8.091}, "sites": [["Li", "4e", 0, 0.25, 0.6491], ["Be", "4c", 0.25, 0.25, 0.25], ["B", "8h", 0, 0.0887, 0.1688], ["B", "8h", 0, 0.161, 0.3723], ["B", "8h", 0, 0.1674, 0.9674], ["B", "16j", 0.1608, 0.0627, 0.8362], ["B", "16j", 0.2488, 0.0812, 0.4551]], "relaxed_in": "r²SCAN", "starting_structure": "a calculated one from the Alexandria database"}, "ground_state": {"method": "r²SCAN", "program": "our DFT code", "energy_above_hull_meV_per_atom": 7, "magnetic_order": "none"}, "notes_on_the_results": {"notes": ["No conductivity was calculated, since the Boltzmann equation needs every phonon to be real.", "The imaginary modes weren't calculated again with more k-points, although too few can make one where the bands are steep.", "There are imaginary modes at 5 of the 5 wavevectors that were calculated. The lowest calculated mode is 215i cm⁻¹ at Γ. It has 98% of its kinetic energy on Be. Be moves furthest. So the crystal, as calculated, would distort at 0 K, unless zero-point motion prevents it. Heat can make such a structure stable, which harmonic phonons can't show.", "The remaining notes are on the crystal's structure and ground state.", "The ground state's Fermi level lies about 0.6 eV below a gap of about 1.6 eV, with 2 holes between them for every 32 atoms."]}, "run_times": {"this_property": ["Our DFT code, r²SCAN single point, 124 runs: from 8 s (32 atoms, 192 k-points) to 64 s (64 atoms, 96 k-points) on 16 vCPUs, summing to 67 min.", "phonopy, phonon spectrum and thermal properties from given force constants (32 atoms): 5 s on 4 vCPUs (Intel Xeon).", "phonopy, phonon density of states from given force constants (32 atoms): 4 s on 4 vCPUs (Intel Xeon).", "Together these used 18 vCPU-hours."]}}